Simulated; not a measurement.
{"property": "binding of a point defect to a dislocation", "host": "InP", "host_structure": "zinc-blende", "dislocation": "Lomer edge dislocation", "burgers_vector": "1/2⟨110⟩, 4.18 Å long", "line": "⟨110⟩", "glide_plane": "{001}", "core": "In core", "form": "5/7 ring (rings as seen along the line)", "defect": "N in place of P", "series": ["Substitutes for P, and its vacancy, at the Lomer edge dislocation (In core) in InP, by defect", "N in place of P at the dislocations of InP, by dislocation"], "definition": "The defect's energy in the perfect crystal less that at its best place found at the core, each over the same cell without it, so that a positive value means attraction. The defect is defined by the atoms added and removed, and may take any shape. The main value has the Fermi level at the middle of each method's own gap, and on each side the charge that HSE06 makes stable there, among those found. The cores' own bands keep their filling.", "cell": "A periodic cell of 560 atoms, 16.7 Å long along the line, has two straight dislocations of opposite sign. Each lies 21 Å from the nearest other, and the cell was strained to cancel its mean stress, except along the line. The two cores are chemically unlike, and can carry opposite charges, which shifts each one's electrostatic potential. One dislocation takes the defect.", "method": "Plane-wave PAW DFT in our DFT code, at 0 K, with no vibrations or spin–orbit coupling. Every run has a cutoff of 330 eV (the middle of its fade, and below the program's default for many elements) and Gaussian smearing of 0.01 eV. r²SCAN relaxed the structures, at its own lattice. The values in HSE06 and a dielectric-dependent r²SCAN hybrid (10.3% exact exchange, which is 1/ε∞ in r²SCAN) are single points on those. Each supercell's energy follows our DFT code's search for lower electronic states, magnetic ones included. The reference is a perfect supercell of 576 atoms with the same length along the line. Forces are under 0.02 eV/Å, at the k-point (¼, ¼, ¼). Charged cells have Kumagai and Oba's correction, with r²SCAN's static permittivity (a mean of 12.7), and the two cells are aligned by the potential at the atoms farthest from the cores. A charge counts only where our own test finds its carriers bound to the defect, and not spread through the cell or along a core. A carrier that only a hybrid's own relaxation would trap is missed.", "search": "At the core the learned potential PET-MAD made 55 relaxations, from unlike sites and from random leaps. At each charge of the main search another learned potential relaxed 34 starts. DFT relaxed 26 structures: the lowest of those and some sites picked for their strain or bonding, and at other charges its own lowest and some with a bond opened. The perfect crystal was searched likewise, with 5 in DFT.", "known_errors": "This kind of calculation missed its small check against measurements. In Si, r²SCAN binds neutral O 44% and neutral B 90% more strongly than measured, and neutral Au 53% more weakly, though measurements average over sites. A weaker check of sites, mostly against images of nitride alloys, passed with 9 of 10: in eight cases in GaN, AlN and diamond (four from one experiment) r²SCAN puts the solute on the observed side of the core, as its size alone would, and in GaN it picks the dislocation that gathers more Al, but not the one that gathers more Mg. Binding energies in other hosts, and the charge levels, are unchecked. In 15 repeats, a cell with 1.8 times the atoms changed r²SCAN's binding by 0.025 eV (3%) on average, and by up to 0.08 eV (20%) for a charged dopant in GaAs. In 5, a longer line changed it by 0.016 eV (1%) on average. In 29 random cases, two searches from different seeds, one twice as wide and neither with exchanges of atoms, gave main values within 0.05 eV in 25. For a vacancy and an interstitial in SiC they differed by 0.6 and 0.7 eV (19 and 66%). In 6 cases the energy at some charge differed by over 0.1 eV, so the other charges and the levels are less sure. On 67 bindings in 14 semiconductors, r²SCAN in VASP differed by 0.024 eV (2%) on average, and at most by 0.18 eV (43%), for Cu in InP. That leaves out five in which VASP ended in another spin state, and those in which it gave no value. In 58 tests of r²SCAN, PBEsol and RPBE on small cells, these settings gave forces within 0.5% of those at 600 eV with the default cores.", "doubts": ["Some of these results are doubtful; see the notes after them."], "charge": {"at_the_core": 0, "in_the_perfect_crystal": 0}, "binding_energy_eV": {"r²SCAN": 0.78, "HSE06": 0.84, "dielectric-dependent r²SCAN hybrid": 0.83}, "by_charge": {"+3": {"r²SCAN at the core": "4 In at 2.12–2.27 Å, 1.0 μB, but not stable while the clean core is neutral, so the core itself may hold these carriers", "r²SCAN in the perfect crystal": "not calculated"}, "+2": {"r²SCAN at the core": "4 In at 2.12–2.28 Å, 0.0 μB", "r²SCAN in the perfect crystal": "leaves holes in a band"}, "+1": {"r²SCAN at the core": "4 In at 2.14–2.24 Å, 1.0 μB", "r²SCAN in the perfect crystal": "not calculated"}, "0": {"r²SCAN at the core": "4 In at 2.14–2.24 Å, 0.0 μB", "r²SCAN in the perfect crystal": "4 In at 2.25 Å, 0.0 μB", "binding_eV": {"r²SCAN": 0.78, "HSE06": 0.84}}, "−1": {"r²SCAN at the core": "not calculated", "r²SCAN in the perfect crystal": "4 In at 2.24 Å, 0.9 μB, and metastable, as freeing carriers to a band gains 0.40 eV"}, "−2": {"r²SCAN at the core": "leaves electrons in a band", "r²SCAN in the perfect crystal": "leaves electrons in a band"}}, "charge_levels": {"about": "Transitions between the charges that count, in eV above the perfect crystal's valence edge, so with no shallow, hydrogen-like ones. HSE06 has only the charges that r²SCAN makes stable, or nearly so, in or near its gap, at the core or in the crystal. The core's are given only within the window in which the clean core stays neutral, as judged by the clean array's bands and by opening a bond to trap two carriers.", "r²SCAN": {"crystal's_gap": 1.03, "in_the_perfect_crystal": "none found", "window": [0.37, 0.61], "at_the_core": "none found", "binding_eV_with_the_Fermi_level_at_the_window's_ends": [0.78, 0.78]}, "HSE06": {"crystal's_gap": 1.36, "in_the_perfect_crystal": "none found", "window": [0.59, 0.91], "at_the_core": {"+2/0": 0.63}, "binding_eV_with_the_Fermi_level_at_the_window's_ends": [0.84]}}, "by_place": {"about": "r²SCAN's binding at each unlike place that it relaxed, with the charge 0 there and in the perfect crystal. It leaves out 1 where the defect didn't hold that charge or the other dislocation changed, which may be lower. ", "columns": ["x from the core's middle (Å)", "y", "the clean site's volume (% over the crystal's)", "nearest atoms", "binding (eV)"], "rows": [[-1.8, -3.5, -5.5, "4 In at 2.14–2.24 Å", 0.78], [0.0, -6.3, -5.9, "4 In at 2.18–2.22 Å", 0.73], [-5.7, -3.1, -1.2, "4 In at 2.21–2.26 Å", 0.14], [-10.3, -9.0, -0.3, "4 In at 2.23–2.25 Å", 0.05, "between the dislocations"], [-3.0, -0.2, 1.1, "4 In at 2.23–2.32 Å", -0.12], [0.0, 2.6, 22.1, "4 In at 2.27–2.55 Å", -1.48]]}, "structures_in_r²SCAN": {"about": "Of the main states. Atoms are given in Å from the guest, with z along the line, and at the core y normal to {001}. The crystal's nearest neighbours are 2.56 Å apart. A Löwdin charge depends on its basis, and suits only a comparison of the two places.", "clean_core": {"period_ang": 4.18, "in_8.35_ang_of_line": {"rings_of_3_4_5_or_7_atoms": {"5": 4, "7": 4}, "atoms_without_their_four_usual_neighbours": {"In bonded to 1 In and 3 P": 4}}, "shortest_and_longest_bonds_ang": {"In–P": [2.47, 2.79], "In–In": [2.74, 2.74]}, "least_and_greatest_bond_angle_deg": [99, 133]}, "at_the_core": {"ang_from_the_core's_middle": 3.9, "side": "the extra half-plane's (compressed)", "clean_site's_Voronoi_volume_percent_over_the_crystal's": -5.5, "clean_site's_neighbours": {"In": 4}, "electron's_potential_energy_at_the_clean_site_over_the_far_atoms'_eV": 0.87, "nearest_atoms": "4 In at 2.14–2.24 Å", "ang_off_its_site": 0.15, "host_atoms_that_moved_over_0.3_bonds": 0, "Lowdin_charge_e": -0.83, "moment_added_to_the_cell_muB": 0.0, "atoms": ["N 0.00 0.00 0.00", "In -1.81 -1.15 0.00", "In 1.71 -1.35 0.00", "In 0.41 1.26 1.80", "In 0.42 1.25 -1.81", "P 3.78 0.05 0.00", "P -3.79 0.40 0.00", "P 1.80 -2.81 -2.06", "P 1.80 -2.82 2.06", "P -1.20 3.21 -2.04", "P -1.21 3.21 2.04", "P -2.19 -2.68 2.03", "P -2.19 -2.67 -2.03", "In 3.16 1.43 2.05", "In 3.16 1.42 -2.05", "P -0.12 0.13 4.08", "P -0.12 0.13 -4.08", "In -3.46 1.85 -2.10", "In -3.46 1.85 2.10"]}, "in_the_perfect_crystal": {"nearest_atoms": "4 In at 2.25 Å", "ang_off_its_site": 0.0, "host_atoms_that_moved_over_0.3_bonds": 0, "Lowdin_charge_e": -0.81, "moment_added_to_the_cell_muB": 0.0, "relaxation_volume_from_the_cell's_pressure_ang3": -25.2, "atoms": ["N 0.00 0.00 0.00", "In 0.00 -2.25 0.00", "In 2.12 0.75 0.00", "In -1.06 0.75 1.84", "In -1.06 0.75 -1.84", "P -1.18 3.33 -2.04", "P -1.18 3.33 2.04", "P 1.18 -3.33 -2.04", "P -3.53 0.00 -2.04", "P -3.53 0.00 2.04", "P 3.53 0.00 -2.04", "P 3.53 0.00 2.04", "P 1.18 -3.33 2.04", "P 2.36 3.33 0.00", "P -2.35 -3.33 0.00", "P 0.00 0.00 4.09", "P 0.00 0.00 -4.09"]}}, "notes_on_the_results": {"doubts": ["So whatever happens over about 5 Å from a core may owe more to the cell than to a lone dislocation."]}, "run_times": ["r²SCAN relaxation of the host alone in the dipole's cell, with a search for lower electronic states, in our DFT code (560 atoms): 52 s on one H200.", "a search of a defect's sites and shapes, with the learned potential PET-MAD, 2 runs (560 to 576 atoms): 154 to 343 s each on 16 vCPUs (AMD EPYC, Intel Xeon).", "r²SCAN relaxation of the defect in the dipole's cell, with a search for lower electronic states, in our DFT code, 26 runs (560 atoms): 48 to 375 s each on one H100.", "relaxations with a learned potential, and not DFT, 9 runs (560 to 576 atoms): 3 to 7 s each on one shared H100.", "r²SCAN relaxation of the host after the guest has left, in the dipole's cell, with a search for lower electronic states, in our DFT code, 2 runs (560 atoms): 78 to 83 s each on one H100.", "HSE06 single point of the defect in the dipole's cell, with a search for lower electronic states, in our DFT code, 5 runs (560 atoms): 116 to 128 s each on one H100.", "HSE06 single point of the host alone in the dipole's cell, with a search for lower electronic states, in our DFT code (560 atoms): 99 s on one H200.", "r²SCAN relaxation of carriers that the clean core traps, in the dipole's cell, with a search for lower electronic states, in our DFT code (560 atoms): 52 s on one H200.", "HSE06 single point of carriers that the clean core traps, in the dipole's cell, with a search for lower electronic states, in our DFT code (560 atoms): 107 s on one H100.", "r²SCAN relaxation of carriers that the clean core traps, in the dipole's cell, with a search for lower electronic states, in our DFT code (560 atoms): 63 s on one H100.", "dielectric-dependent r²SCAN hybrid single point of the defect in the dipole's cell, with a search for lower electronic states, in our DFT code (560 atoms): 148 s on one H100.", "dielectric-dependent r²SCAN hybrid single point of the host alone in the dipole's cell, with a search for lower electronic states, in our DFT code (560 atoms): 132 s on one H200.", "r²SCAN relaxation of the host alone in the perfect supercell, with a search for lower electronic states, in our DFT code (576 atoms): 46 s on one H100.", "r²SCAN relaxation of the defect in the perfect supercell, with a search for lower electronic states, in our DFT code, 5 runs (576 atoms): 49 to 78 s each on one H100.", "HSE06 single point of the defect in the perfect supercell, with a search for lower electronic states, in our DFT code (576 atoms): 132 s on one H100.", "HSE06 single point of the host alone in the perfect supercell, with a search for lower electronic states, in our DFT code (576 atoms): 111 s on one H200.", "dielectric-dependent r²SCAN hybrid single point of the defect in the perfect supercell, with a search for lower electronic states, in our DFT code (576 atoms): 168 s on one H100.", "dielectric-dependent r²SCAN hybrid single point of the host alone in the perfect supercell, with a search for lower electronic states, in our DFT code (576 atoms): 148 s on one H200."]}